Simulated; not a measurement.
{"formula": "Tl3Ga9O2S13", "space_group": "P-6", "property": "large polarons", "method": {"name": "r²SCAN, by Fröhlich's model and Feynman's solution of it, from the band masses, the Born charges and the vibrations at Γ", "program": "dft", "known_error": "In our tests on six simple semiconductors and halides, the electrons' coupling lay within 20% of the value that follows from measurements in five (listed by Devreese, arXiv:cond-mat/0004497) and was half of it in CuCl (whose measured phonon we took from memory), and holes, edges of d or f bands and compounds of Pb, Bi or Po weren't tested."}, "notes": ["Spin–orbit coupling is left out. Where an edge is made of the levels of Tl, other than s levels, it can change that carrier's mass severalfold, and the other values change with the mass.", "Masses are in electron masses, at the polar phonons' energy from each band edge, and α is the Fröhlich coupling. The model leaves out short-range forces, which can trap a carrier whatever its α.", "Here k is in the reciprocal vectors of the cell that is given.", "The remaining notes are on the crystal's structure and ground state.", "The gap in r²SCAN is typically 20 to 30% too narrow, by our tests.", "With spin–orbit coupling a gap in r²SCAN is usually too narrow, so it needn't be nearer the real one than the gap without."], "caution": "Some of these results are doubtful; see the notes after them.", "structure": {"cell": {"a": 9.643, "c": 7.443}, "sites": [["Tl", "1a", 0, 0, 0], ["Tl", "1b", 0, 0, 0.5], ["Tl", "1c", "1/3", "2/3", 0], ["Ga", "3k", 0.072, 0.4566, 0.5], ["Ga", "6l", 0.4421, 0.2458, 0.2348], ["O", "2i", "2/3", "1/3", 0.2361], ["S", "1d", "1/3", "2/3", 0.5], ["S", "3j", 0.3616, 0.3337, 0], ["S", "3k", 0.3852, 0.3388, 0.5], ["S", "6l", 0.0222, 0.3176, 0.2453]], "relaxed_in": "r²SCAN", "starting_structure": "a calculated one from the Materials Project"}, "values": {"electron_frohlich_coupling": null, "electron_polaron_binding_meV": null, "electron_polaron_mass_m_e": null, "hole_frohlich_coupling": null, "hole_polaron_binding_meV": null, "hole_polaron_mass_m_e": null, "mean_longitudinal_polar_phonon_meV": null}, "ground_state": {"method": "r²SCAN", "program": "dft", "energy_above_hull_meV_per_atom": 7, "magnetic_order": "none"}, "notes_on_the_results": {"notes": ["A polar vibration is so soft that the coupling depends on small errors in the forces. The lowest polar one lies at 17 cm⁻¹, and its kinetic energy is 95% Tl. Adding (2.5 meV)² to the square of each vibration's energy changes the coupling by more than our limit of 8%.", "ε∞ is 5.49 and ε₀ is 21.5, and 1/ε∞ − 1/ε₀, as a mean over directions, is 0.136. The longitudinal polar modes that screen most lie between 4 and 50 meV. One mean stands for them only roughly. Of all this, only ε∞ counts as a value.", "Electrons, at K: the conductivity mass is 1.1, and α uses ⟨√m⟩² = 1.6. Summed over the polar modes, α is 5.91, and with a mean phonon of 15 meV the length √(ħ/2mω) is 12.8 Å. The polaron is bound by 97.6 meV, and its mass is 42. With the band's anisotropy, the coupling is taken to add to the polaron's mass as α = 8.22 would in a round band. By direction and band, the masses run from about 0.47 to 4.1 or more, so one mass stands for them only roughly. The polaron's binding and mass are unsure, since so strongly coupled a carrier may well trap itself and hop, which a large polaron's model doesn't describe. None of these numbers for the electrons counts as a value, since they rest on that soft vibration.", "Holes, at Γ: the conductivity mass is 1.2, and α uses ⟨√m⟩² = 1.3. Summed over the polar modes, α is 5.29, and with a mean phonon of 15 meV the length √(ħ/2mω) is 14.4 Å. The polaron is bound by 84.3 meV, and its mass is 5.9. None of these numbers for the holes counts as a value, since they rest on that soft vibration, and since in r²SCAN another valley at a point near k = (0.33, 0.33, 0.21), or a flat stretch of the band, lies within 0.05 eV of their edge, and the model leaves that out.", "The lowest vibration at Γ, at 17 cm⁻¹, is too near zero to tell whether the crystal would distort."]}, "run_times": {"this_property": ["r²SCAN DFPT Γ-point phonons, permittivity and Born charges with their ground state (27 atoms, 36 k-points, further k-points of its own for the field's response): 3.9 min on 16 vCPUs (Intel Xeon).", "r²SCAN single point with band energies, 3 runs (27 atoms, 3×3×3 k-mesh): from 31 s (bands at 28 k-points) to 53 s (bands at 49 k-points) on 16 vCPUs, summing to 1.9 min.", "r²SCAN single point with band energies, 3 runs (27 atoms, 3×3×3 k-mesh): from 29 s (bands at 1 k-point) to 47 s (bands at 7 k-points) on 4 vCPUs (Intel Xeon), summing to 2.0 min.", "Together these used 1.7 vCPU-hours."]}}